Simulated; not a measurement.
{"formula": "Ba3Zn", "space_group": "Pnma", "property": "plasma frequency and Fermi velocity", "method": {"name": "r²SCAN", "program": "The DFT code and BoltzTraP2 26.3.1", "known_error": "In our tests on 28 metals, its plasma frequencies missed the measured ones by 13% in the median and were mostly too high, most of all in the magnets Fe and FeSn, at 1.7 and 2.6 times the measured."}, "notes": ["BoltzTraP2 interpolated the bands from 324 irreducible k-points. The sums over the Fermi surface are at 300 K, without spin–orbit coupling. The plasma frequency is Drude's, unscreened. All electrons are taken to have one mean free path λ, which isn't calculated. Correlations that make electrons heavier are left out.", "These are the figures of the magnetic order that is given, and can change much with that order.", "The remaining notes are on the crystal's structure and ground state.", "r²SCAN can give a metal moments that are too large, or that the real one lacks, and can choose the wrong order."], "caution": "The crystal's structure or ground state is in some doubt; see the notes after the results.", "values": {"plasma_frequency_eV": 1.25, "rms_fermi_velocity_1e5_m_per_s": 1.77, "resistivity_times_mean_free_path_1e-16_ohm_m2": 60.7, "lowest_plasma_frequency_eV": 1.19, "highest_plasma_frequency_eV": 1.31, "resistivity_times_mean_free_path_along_best_axis_1e-16_ohm_m2": 58.3, "resistivity_times_mean_free_path_along_worst_axis_1e-16_ohm_m2": 64.6, "spin_polarisation_of_current_percent": 20}, "structure": {"cell": {"a": 8.582, "b": 11.952, "c": 7.9}, "sites": [["Ba", "4c", 0.029, 0.25, 0.1504], ["Ba", "8d", 0.1692, 0.0703, 0.6775], ["Zn", "4c", 0.3802, 0.25, 0.9437]], "relaxed_in": "r²SCAN", "starting_structure": "a calculated one from the Alexandria database"}, "ground_state": {"method": "r²SCAN", "program": "dft", "energy_above_hull_meV_per_atom": 31, "magnetic_order": "ferromagnetic", "kind_of_order_is_decided_in_this_method": false}, "notes_on_the_results": {"notes": ["The plasma frequency is 1.31 eV along a, 1.25 along b and 1.19 along c, with a root mean square of 1.25.", "The resistivity times λ is 58.3 × 10⁻¹⁶ Ω m² along a, 59.5 along b and 64.6 along c, with a harmonic mean of 60.7.", "The mean plasma frequency is 0.97 eV for the majority spin and 0.79 eV for the minority spin, which add in squares. In these sums the two spins have 0.41 and 0.55 states per eV and atom, with root-mean-square velocities of 2.10 and 1.48 × 10⁵ m/s. With one relaxation time, the current's spin polarisation is 20%, in favour of the majority spin.", "The remaining notes are on the crystal's structure and ground state.", "Another structure of this formula, one from Alexandria in space group P4/mmm, lies 16 meV per atom below the crystal."]}, "run_times": {"this_property": ["r²SCAN single point with band energies, 7 runs (16 atoms, 120 k-points, spin-polarised): from 1.7 min (bands at 26 k-points) to 4.9 min (bands at 320 k-points) on 16 vCPUs (Intel Xeon), summing to 22 min.", "BoltzTraP2, band interpolation and Boltzmann transport, 4 runs (16 atoms): from 3 s (23 bands, 26 irreducible k-points) to 6 s (24 bands, 324 irreducible k-points) on 4 vCPUs, summing to 16 s.", "Together these used 5.9 vCPU-hours."]}}